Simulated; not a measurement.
{"formula": "C3H3MnNaO6", "space_group": "P2_13", "property": "infrared spectrum", "method": {"name": "r²SCAN+U+rVV10 (U = 1.7 eV on Mn), from the harmonic vibrations at Γ and the Born charges, with those charges from Berry phases, and with the electronic permittivity in HSE06", "program": "dft", "known_error": "In our tests of r²SCAN on 200 measured infrared and Raman lines of 41 crystals, half of the frequencies were within 1.6% and nine in ten within 7%, soft ones worst, but no intensity was compared with a measurement; none of those tests was on a magnet."}, "notes": ["In our tests HSE06's electronic permittivity was 5% below the measured one in MnO, and 7 to 25% below PBEsol+U's in four oxides.", "By symmetry, the optical modes are 14A + 14E, seen in Raman spectra alone; and 41T, seen in both Raman and infrared spectra.", "Only a few kinds of bond are examined in naming a mode's motion, so it may also stretch others.", "The magnetic order has less symmetry than the atoms, and the modes are averaged over its domains, so any splitting that it causes is left out.", "The lines are at their harmonic, transverse frequencies. Stability away from Γ wasn't calculated. Intensities are areas, averaged over directions and for a mole of the formula as it's written. A relative one has the largest as 100, and is null where symmetry forbids the line. Only the main shares of the kinetic energy are given.", "Harmonic stretches of bonds to H lie several per cent above the real ones.", "The remaining notes are on the crystal's structure and ground state.", "In our tests on oxides of divalent Mn or Ni, the gap in r²SCAN with a U was mostly too narrow, by up to 1.8 eV.", "r²SCAN+U+rVV10 can choose the wrong magnetic order, or give one to a crystal that really has none."], "caution": "Some of these results are doubtful; see the notes after them.", "structure": {"cell": {"a": 9.063}, "sites": [["Na", "4a", 0.0603, 0.0603, 0.0603], ["Mn", "4a", 0.6236, 0.6236, 0.6236], ["H", "12b", -0.0031, 0.9346, 0.7125], ["C", "12b", 0.0203, 0.2096, 0.3896], ["O", "12b", 0.0403, 0.0947, 0.3155], ["O", "12b", 0.0472, 0.8228, 0.1535]], "relaxed_in": "r²SCAN+U+rVV10 (U = 1.7 eV on Mn)", "starting_structure": "a measured one from the Crystallography Open Database"}, "values": {"infrared_active_lines": 41, "strongest_line_cm-1": 1605, "its_intensity_km_per_mol": 2803, "total_intensity_km_per_mol": 6489, "highest_polar_longitudinal_frequency_cm-1": 2927, "lines": [{"frequency_cm-1": 42, "symmetry": "A", "relative_intensity": null, "raman_active": true, "kinetic_energy": "O 31%, Mn 29%, C 18%"}, {"frequency_cm-1": 61, "symmetry": "E", "relative_intensity": null, "raman_active": true, "kinetic_energy": "O 50%, C 28%", "motion": "shifts HCO₂ groups"}, {"frequency_cm-1": 63, "symmetry": "T", "relative_intensity": 0, "raman_active": true, "kinetic_energy": "O 53%, C 30%", "motion": "shifts HCO₂ groups"}, {"frequency_cm-1": 74, "symmetry": "T", "relative_intensity": 0, "raman_active": true, "kinetic_energy": "O 45%, C 42%", "motion": "shifts HCO₂ groups"}, {"frequency_cm-1": 77, "symmetry": "T", "relative_intensity": 0, "raman_active": true, "kinetic_energy": "O 56%, C 20%"}, {"frequency_cm-1": 86, "symmetry": "E", "relative_intensity": null, "raman_active": true, "kinetic_energy": "O 36%, Mn 31%, C 19%"}, {"frequency_cm-1": 87, "symmetry": "T", "relative_intensity": 0, "raman_active": true, "kinetic_energy": "O 38%, C 22%, Mn 21%"}, {"frequency_cm-1": 93, "symmetry": "A", "relative_intensity": null, "raman_active": true, "kinetic_energy": "O 57%, C 27%", "motion": "turns HCO₂ groups"}, {"frequency_cm-1": 105, "symmetry": "T", "relative_intensity": 0, "raman_active": true, "kinetic_energy": "O 49%, Mn 35%"}, {"frequency_cm-1": 113, "symmetry": "A", "relative_intensity": null, "raman_active": true, "kinetic_energy": "O 53%, C 25%", "motion": "shifts HCO₂ groups"}, {"frequency_cm-1": 120, "symmetry": "T", "relative_intensity": 0, "raman_active": true, "kinetic_energy": "O 69%"}, {"frequency_cm-1": 125, "symmetry": "E", "relative_intensity": null, "raman_active": true, "kinetic_energy": "O 74%", "motion": "turns HCO₂ groups"}, {"frequency_cm-1": 137, "symmetry": "T", "relative_intensity": 0, "raman_active": true, "kinetic_energy": "O 54%, C 18%", "motion": "turns HCO₂ groups"}, {"frequency_cm-1": 146, "symmetry": "T", "relative_intensity": 0, "raman_active": true, "kinetic_energy": "O 64%", "motion": "turns HCO₂ groups"}, {"frequency_cm-1": 156, "symmetry": "T", "relative_intensity": 0, "raman_active": true, "kinetic_energy": "O 47%, C 18%, Mn 17%"}, {"frequency_cm-1": 161, "symmetry": "A", "relative_intensity": null, "raman_active": true, "kinetic_energy": "O 42%, Mn 30%, Na 22%"}, {"frequency_cm-1": 167, "symmetry": "E", "relative_intensity": null, "raman_active": true, "kinetic_energy": "O 52%, C 23%, H 18%"}, {"frequency_cm-1": 179, "symmetry": "T", "relative_intensity": 0, "raman_active": true, "kinetic_energy": "O 53%, Na 20%"}, {"frequency_cm-1": 186, "symmetry": "E", "relative_intensity": null, "raman_active": true, "kinetic_energy": "O 67%, C 19%"}, {"frequency_cm-1": 188, "symmetry": "T", "relative_intensity": 0, "raman_active": true, "kinetic_energy": "O 43%, Na 18%, C 18%"}, {"frequency_cm-1": 190, "symmetry": "T", "relative_intensity": 5, "raman_active": true, "kinetic_energy": "O 49%, Mn 22%", "motion": "turns HCO₂ groups"}, {"frequency_cm-1": 197, "symmetry": "T", "relative_intensity": 0, "raman_active": true, "kinetic_energy": "O 46%, C 17%, Na 16%"}, {"frequency_cm-1": 205, "symmetry": "E", "relative_intensity": null, "raman_active": true, "kinetic_energy": "O 69%, C 15%"}, {"frequency_cm-1": 212, "symmetry": "A", "relative_intensity": null, "raman_active": true, "kinetic_energy": "O 57%, H 25%", "motion": "turns HCO₂ groups"}, {"frequency_cm-1": 214, "symmetry": "T", "relative_intensity": 2, "raman_active": true, "kinetic_energy": "O 57%, H 17%, C 15%", "motion": "turns HCO₂ groups"}, {"frequency_cm-1": 220, "symmetry": "T", "relative_intensity": 2, "raman_active": true, "kinetic_energy": "O 73%, H 16%", "motion": "turns HCO₂ groups"}, {"frequency_cm-1": 233, "symmetry": "T", "relative_intensity": 0, "raman_active": true, "kinetic_energy": "O 60%, Na 22%, C 15%", "motion": "shifts HCO₂ groups"}, {"frequency_cm-1": 249, "symmetry": "A", "relative_intensity": null, "raman_active": true, "kinetic_energy": "Na 46%, O 37%"}, {"frequency_cm-1": 252, "symmetry": "T", "relative_intensity": 6, "raman_active": true, "kinetic_energy": "O 58%, Na 31%"}, {"frequency_cm-1": 260, "symmetry": "A", "relative_intensity": null, "raman_active": true, "kinetic_energy": "O 54%, Mn 23%, C 21%", "motion": "shifts HCO₂ groups"}, {"frequency_cm-1": 268, "symmetry": "E", "relative_intensity": null, "raman_active": true, "kinetic_energy": "Na 65%, O 20%"}, {"frequency_cm-1": 268, "symmetry": "T", "relative_intensity": 4, "raman_active": true, "kinetic_energy": "Na 50%, O 38%"}, {"frequency_cm-1": 268, "symmetry": "T", "relative_intensity": 0, "raman_active": true, "kinetic_energy": "O 50%, Na 33%"}, {"frequency_cm-1": 275, "symmetry": "T", "relative_intensity": 13, "raman_active": true, "kinetic_energy": "O 54%, Mn 18%", "motion": "stretches Mn–O"}, {"frequency_cm-1": 287, "symmetry": "T", "relative_intensity": 0, "raman_active": true, "kinetic_energy": "O 57%, Mn 23%", "motion": "stretches Mn–O"}, {"frequency_cm-1": 292, "symmetry": "E", "relative_intensity": null, "raman_active": true, "kinetic_energy": "O 60%, Mn 33%", "motion": "stretches Mn–O"}, {"frequency_cm-1": 293, "symmetry": "T", "relative_intensity": 0, "raman_active": true, "kinetic_energy": "O 49%, Mn 21%, C 17%", "motion": "stretches Mn–O"}, {"frequency_cm-1": 299, "symmetry": "T", "relative_intensity": 1, "raman_active": true, "kinetic_energy": "O 72%, Mn 18%", "motion": "turns HCO₂ groups"}, {"frequency_cm-1": 309, "symmetry": "A", "relative_intensity": null, "raman_active": true, "kinetic_energy": "O 96%", "motion": "turns HCO₂ groups"}, {"frequency_cm-1": 785, "symmetry": "T", "relative_intensity": 1, "raman_active": true, "kinetic_energy": "O 74%, C 24%", "motion": "bends HCO₂ groups"}, {"frequency_cm-1": 785, "symmetry": "A", "relative_intensity": null, "raman_active": true, "kinetic_energy": "O 74%, C 24%", "motion": "bends HCO₂ groups"}, {"frequency_cm-1": 786, "symmetry": "T", "relative_intensity": 4, "raman_active": true, "kinetic_energy": "O 74%, C 24%", "motion": "bends HCO₂ groups"}, {"frequency_cm-1": 788, "symmetry": "T", "relative_intensity": 0, "raman_active": true, "kinetic_energy": "O 74%, C 24%", "motion": "bends HCO₂ groups"}, {"frequency_cm-1": 788, "symmetry": "E", "relative_intensity": null, "raman_active": true, "kinetic_energy": "O 73%, C 25%", "motion": "bends HCO₂ groups"}, {"frequency_cm-1": 1060, "symmetry": "T", "relative_intensity": 0, "raman_active": true, "kinetic_energy": "H 56%, C 38%", "motion": "bends HCO₂ groups"}, {"frequency_cm-1": 1061, "symmetry": "A", "relative_intensity": null, "raman_active": true, "kinetic_energy": "H 55%, C 38%", "motion": "bends HCO₂ groups"}, {"frequency_cm-1": 1062, "symmetry": "T", "relative_intensity": 0, "raman_active": true, "kinetic_energy": "H 56%, C 38%", "motion": "bends HCO₂ groups"}, {"frequency_cm-1": 1063, "symmetry": "E", "relative_intensity": null, "raman_active": true, "kinetic_energy": "H 56%, C 38%", "motion": "bends HCO₂ groups"}, {"frequency_cm-1": 1063, "symmetry": "T", "relative_intensity": 0, "raman_active": true, "kinetic_energy": "H 55%, C 39%", "motion": "bends HCO₂ groups"}, {"frequency_cm-1": 1387, "symmetry": "T", "relative_intensity": 2, "raman_active": true, "kinetic_energy": "O 47%, C 32%, H 21%", "motion": "stretches C–O symmetrically"}, {"frequency_cm-1": 1388, "symmetry": "T", "relative_intensity": 12, "raman_active": true, "kinetic_energy": "O 51%, C 36%", "motion": "stretches C–O symmetrically"}, {"frequency_cm-1": 1388, "symmetry": "E", "relative_intensity": null, "raman_active": true, "kinetic_energy": "O 40%, H 35%, C 25%", "motion": "stretches C–O symmetrically"}, {"frequency_cm-1": 1392, "symmetry": "A", "relative_intensity": null, "raman_active": true, "kinetic_energy": "H 48%, O 33%, C 19%"}, {"frequency_cm-1": 1392, "symmetry": "T", "relative_intensity": 12, "raman_active": true, "kinetic_energy": "H 73%, O 20%", "motion": "bends HCO₂ groups"}, {"frequency_cm-1": 1394, "symmetry": "E", "relative_intensity": null, "raman_active": true, "kinetic_energy": "H 54%, O 30%, C 16%", "motion": "bends HCO₂ groups"}, {"frequency_cm-1": 1395, "symmetry": "T", "relative_intensity": 2, "raman_active": true, "kinetic_energy": "H 39%, O 37%, C 23%", "motion": "stretches C–O symmetrically"}, {"frequency_cm-1": 1399, "symmetry": "T", "relative_intensity": 0, "raman_active": true, "kinetic_energy": "H 78%, O 16%", "motion": "bends HCO₂ groups"}, {"frequency_cm-1": 1404, "symmetry": "T", "relative_intensity": 0, "raman_active": true, "kinetic_energy": "H 52%, O 30%, C 18%"}, {"frequency_cm-1": 1409, "symmetry": "A", "relative_intensity": null, "raman_active": true, "kinetic_energy": "H 45%, O 34%, C 21%"}, {"frequency_cm-1": 1602, "symmetry": "E", "relative_intensity": null, "raman_active": true, "kinetic_energy": "C 70%, O 24%", "motion": "stretches C–O antisymmetrically"}, {"frequency_cm-1": 1605, "symmetry": "T", "relative_intensity": 100, "raman_active": true, "kinetic_energy": "C 70%, O 24%", "motion": "stretches C–O antisymmetrically"}, {"frequency_cm-1": 1613, "symmetry": "A", "relative_intensity": null, "raman_active": true, "kinetic_energy": "C 71%, O 26%", "motion": "stretches C–O antisymmetrically"}, {"frequency_cm-1": 1645, "symmetry": "T", "relative_intensity": 35, "raman_active": true, "kinetic_energy": "C 69%, O 26%", "motion": "stretches C–O antisymmetrically"}, {"frequency_cm-1": 1672, "symmetry": "T", "relative_intensity": 10, "raman_active": true, "kinetic_energy": "C 69%, O 28%", "motion": "stretches C–O antisymmetrically"}, {"frequency_cm-1": 2922, "symmetry": "E", "relative_intensity": null, "raman_active": true, "kinetic_energy": "H 93%", "motion": "stretches C–H"}, {"frequency_cm-1": 2922, "symmetry": "T", "relative_intensity": 15, "raman_active": true, "kinetic_energy": "H 93%", "motion": "stretches C–H"}, {"frequency_cm-1": 2923, "symmetry": "T", "relative_intensity": 0, "raman_active": true, "kinetic_energy": "H 93%", "motion": "stretches C–H"}, {"frequency_cm-1": 2925, "symmetry": "T", "relative_intensity": 1, "raman_active": true, "kinetic_energy": "H 92%", "motion": "stretches C–H"}, {"frequency_cm-1": 2930, "symmetry": "A", "relative_intensity": null, "raman_active": true, "kinetic_energy": "H 92%", "motion": "stretches C–H"}]}, "ground_state": {"method": "r²SCAN+U+rVV10", "program": "dft", "energy_above_hull_meV_per_atom": 138, "magnetic_order": "antiferromagnetic", "kind_of_order_is_decided_in_this_method": false}, "notes_on_the_results": {"notes": ["The Born charges, as means over directions and each element's atoms, are 1.10 for Na, 2.41 for Mn, −0.05 for H, 1.56 for C and −1.34 for O. A line's dipole needn't follow from the mean Born charges, since their principal values run from 0.22 to 3.17 for C and from −2.53 to −0.58 for O. A flat surface's strongest phonon polariton, at which the permittivity is −1, lies at 1658 cm⁻¹, and most of its motion is that of lines of higher frequency than the one at 1605 cm⁻¹.", "The lowest vibration at Γ, at 42 cm⁻¹, is too near zero to tell whether the crystal would distort.", "The remaining notes are on the crystal's structure and ground state.", "Its volume ends 7% smaller than in the measured structure from which it began.", "The magnetic order is undecided, since the lowest states are too close to rank with confidence.", "The gap depends on the order: in r²SCAN+U+rVV10 and on the same k-points, another state, with a net moment of 5.0 μB per formula unit, has a gap that is 0.09 eV narrower."]}, "run_times": {"this_property": ["r²SCAN+U+rVV10 finite-difference Γ-point phonons with their ground state (56 atoms, 3×3×3 k-mesh, spin-polarised): 2.5 h on 16 vCPUs (Intel Xeon).", "r²SCAN+U+rVV10 single point with Berry-phase polarisation, 85 runs (56 atoms, 3×3×3 k-mesh, spin-polarised): 21 s to 2.1 min each on 16 vCPUs, summing to 73 min.", "HSE06 single point (56 atoms, 4 k-points, spin-polarised): 79 s on 16 vCPUs (Intel Xeon).", "HSE06 DFPT permittivity and Born charges with their ground state (56 atoms, 4 k-points, further k-points of its own for the field's response, spin-polarised): 28 min on 32 vCPUs (Intel Xeon).", "Together these used 75 vCPU-hours."]}}